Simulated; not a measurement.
{"formula": "SrNiPtSi2", "space_group": "I-4m2", "property": "Bader charges", "method": {"name": "r²SCAN, with Bader's analysis of the density", "program": "our DFT code", "known_error": "In our tests on over 100 crystals, our DFT code's and VASP's mean charges of an element differed by 0.01 e in the median, and by about 0.3 e at most, in perchlorates, where our DFT code's match a calculation with all the electrons."}, "notes": ["A Bader charge is not an oxidation state: in a salt it's usually smaller, and in an alloy it also counts how the atoms share the space.", "Our own script averages the atoms' charges, and gives any maximum of the density on a bond between two like atoms of a non-metal or metalloid to those atoms.", "Electrons between the atoms, as in an electride, count as an atom's unless the density has a maximum there.", "The values leave out spin–orbit coupling."], "structure": {"cell": {"a": 4.158, "c": 10.159}, "sites": [["Sr", "2a", 0, 0, 0], ["Ni", "2c", 0, 0.5, 0.25], ["Pt", "2d", 0, 0.5, 0.75], ["Si", "4e", 0, 0, 0.3677]], "relaxed_in": "r²SCAN", "starting_structure": "a calculated one from the Alexandria database"}, "values": {"mean_charges_e": {"Sr": 1.38, "Ni": -0.27, "Pt": -1.65, "Si": 0.27}, "mean_basin_volumes_Å3": {"Sr": 16.8, "Ni": 14.6, "Pt": 24.0, "Si": 16.2}}, "ground_state": {"method": "r²SCAN", "program": "our DFT code", "energy_above_hull_meV_per_atom": 102, "magnetic_order": "none"}, "run_times": {"this_property": ["Our DFT code, r²SCAN single point with Bader charges (5 atoms, 972 k-points): 50 s on 4 vCPUs (Intel Xeon)."]}}